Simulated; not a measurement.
{"formula": "KAmSiSe4", "space_group": "P2_1", "property": "magnetic ground state among collinear orders", "method": {"name": "r²SCAN+rVV10", "program": "dft", "known_error": "On compounds of Ce, Yb and the actinides in our tests, it told rightly whether a magnet has a net moment or is an antiferromagnet in 29 of 41, and gave moments to 30 of 43 that have no magnetic order."}, "notes": ["The moments are spins alone, and a site's is that within a sphere whose radius is about 0.4 of its atom's shortest bond.", "A label such as Se1 counts that element's sites, in the structure's order.", "The values with spin–orbit coupling rest on a further run, with no atom moved and the spins started along c. All the others leave it out.", "One compound that might be among its lowest competing phases, Am₁₂Si₅Se₂₈ (structure by analogy, space group P1, with 45 atoms in its primitive cell), went uncalculated, so the energy above the hull may be too low.", "Nearly all the compounds of Am from which the hull is built are copies of like elements' compounds, so a missing competing phase is likelier than usual.", "A partly filled 5f shell has several states in r²SCAN, and a calculation can end in one that is up to 0.1 eV per atom above the lowest, with another gap and another ranking of the magnetic orders. In our tests against measurement, r²SCAN bound trivalent americium too weakly, by about 0.8 eV for each Am atom, and tetravalent by 0.4. So it can make americium divalent where it really isn't.", "The moments on americium are the spins alone, without the orbital moment. In trivalent americium, the usual kind, the orbital moment cancels the spin, so americium may really have no moment.", "r²SCAN puts the filled 5f levels of americium too high and the empty ones too low, so the real gap may be much wider than r²SCAN's.", "The ground state's two gaps alone don't show whether spin–orbit coupling has inverted the bands."], "caution": "Some of these results are doubtful; see the notes after them.", "structure": {"cell": {"a": 6.765, "b": 6.986, "c": 8.773, "beta": 107.82}, "sites": [["K", "2a", 0.2422, 0, 0.4374], ["Am", "2a", 0.2639, 0.0221, 0.9436], ["Si", "2a", 0.2861, 0.4735, 0.1827], ["Se", "2a", 0.0801, 0.4237, 0.9276], ["Se", "2a", 0.0907, 0.4665, 0.3488], ["Se", "2a", 0.4686, 0.7392, 0.7683], ["Se", "2a", 0.4774, 0.7459, 0.2139]], "relaxed_in": "r²SCAN+rVV10", "starting_structure": "a guess, made by putting other elements into another crystal's structure, with its cell estimated from like compounds, by learned potentials and a fit to DFT's volumes"}, "values": {"magnetic_order": "ferromagnetic", "kind_of_order_is_decided_in_this_method": false, "net_moment_μB_per_formula_unit": 6.0, "magnetisation_T": 0.35, "site_moments_μB": {"Am": 6.01, "Se1": -0.05, "Se2": -0.04, "Se3": -0.04, "Se4": -0.05}, "with_spin_orbit": {"sizes_of_spin_moments_μB": {"Am": 5.81}, "net_spin_moment_μB_per_formula_unit": 5.86}, "without_it_on_the_same_k_points": {"sizes_of_spin_moments_μB": {"Am": 6.01}, "net_spin_moment_μB_per_formula_unit": 6.0}, "list_of_orders": [{"order": "parallel spins", "energy_meV_per_magnetic_atom": 0}, {"order": "spins opposed in none of the Am–Am pairs at 4.63 Å, none at 5.30 Å and all at 8.28 Å", "energy_meV_per_magnetic_atom": 0.5}, {"order": "spins opposed in 1/4 of the Am–Am pairs at 4.63 Å, 1/4 at 5.30 Å and 1/4 at 8.28 Å", "energy_meV_per_magnetic_atom": 4.2}, {"order": "spins opposed in half of the Am–Am pairs at 4.63 Å, half at 5.30 Å and half at 8.28 Å", "energy_meV_per_magnetic_atom": 6.2}, {"order": "spins opposed in all of the Am–Am pairs at 4.63 Å, none at 5.30 Å and none at 8.28 Å", "energy_meV_per_magnetic_atom": 9.8}]}, "ground_state": {"method": "r²SCAN+rVV10", "program": "dft", "energy_above_hull_meV_per_atom": 0}, "notes_on_the_results": {"notes": ["By their coarse meshes of k-points, the list's energies can be several meV off.", "The magnetic order is undecided, since the lowest states are too close to rank with confidence. One of them has opposed spins and no net moment, and the values are for another.", "This is the lowest state found from 11 collinear starts. The list's distances and energies, per Am, are from rougher runs with fewer k-points, on the structure relaxed from parallel spins. With the full k-points, and relaxed only where that promised a gain, the best other state lies 0.5 meV per Am higher. The gap depends on the order: in r²SCAN+rVV10 and on the same k-points, another state, with opposed spins and no net moment, has a gap that is 0.05 eV wider. The list leaves out further states, from +6.8 up."]}}